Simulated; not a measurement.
{"formula": "CaNb2O3(PO4)2", "space_group": "C2/c", "property": "infrared spectrum", "method": {"name": "r²SCAN, from the harmonic vibrations at Γ and the Born charges", "program": "dft", "known_error": "In our tests of r²SCAN on 200 measured infrared and Raman lines of 41 crystals, half of the frequencies were within 1.6% and nine in ten within 7%, soft ones worst, but no intensity was compared with a measurement."}, "notes": ["By symmetry, the optical modes are 23Ag + 25Bg, seen in Raman spectra alone; and 22Au + 23Bu, seen in infrared spectra alone.", "Only a few kinds of bond are examined in naming a mode's motion, so it may also stretch others.", "The lines are at their harmonic, transverse frequencies. Stability away from Γ wasn't calculated. Intensities are areas, averaged over directions and for a mole of the formula as it's written. A relative one has the largest as 100, and is null where symmetry forbids the line. Brackets give the direction of the field that is absorbed. Only the main shares of the kinetic energy are given.", "The remaining notes are on the crystal's structure and ground state.", "In a wide-gap oxide of Ti, V, Nb, Ta, Mo or W, the gap in r²SCAN is typically 0 to 15% below the measured edge of absorption, by our tests."], "caution": "Some of these results are doubtful; see the notes after them.", "values": {"infrared_active_lines": 45, "strongest_line_cm-1": 783, "its_intensity_km_per_mol": 3940, "total_intensity_km_per_mol": 27477, "highest_polar_longitudinal_frequency_cm-1": 1196, "lines": [{"frequency_cm-1": 65, "symmetry": "Bg", "relative_intensity": null, "raman_active": true, "kinetic_energy": "O 75%"}, {"frequency_cm-1": 70, "symmetry": "Ag", "relative_intensity": null, "raman_active": true, "kinetic_energy": "Nb 59%, O 34%"}, {"frequency_cm-1": 83, "symmetry": "Bg", "relative_intensity": null, "raman_active": true, "kinetic_energy": "O 64%, Nb 29%"}, {"frequency_cm-1": 97, "symmetry": "Bu (⊥ b)", "relative_intensity": 4, "raman_active": false, "kinetic_energy": "O 40%, Ca 35%, Nb 22%"}, {"frequency_cm-1": 114, "symmetry": "Ag", "relative_intensity": null, "raman_active": true, "kinetic_energy": "O 73%"}, {"frequency_cm-1": 119, "symmetry": "Bg", "relative_intensity": null, "raman_active": true, "kinetic_energy": "O 51%, Ca 24%, Nb 21%"}, {"frequency_cm-1": 127, "symmetry": "Bu (⊥ b)", "relative_intensity": 4, "raman_active": false, "kinetic_energy": "O 55%, Nb 19%, P 18%"}, {"frequency_cm-1": 132, "symmetry": "Au (∥ b)", "relative_intensity": 4, "raman_active": false, "kinetic_energy": "O 62%, Nb 24%"}, {"frequency_cm-1": 139, "symmetry": "Bg", "relative_intensity": null, "raman_active": true, "kinetic_energy": "O 51%, Nb 31%"}, {"frequency_cm-1": 145, "symmetry": "Ag", "relative_intensity": null, "raman_active": true, "kinetic_energy": "O 64%, Nb 17%, P 15%"}, {"frequency_cm-1": 153, "symmetry": "Ag", "relative_intensity": null, "raman_active": true, "kinetic_energy": "O 85%", "motion": "turns PO₄ groups"}, {"frequency_cm-1": 155, "symmetry": "Au (∥ b)", "relative_intensity": 0, "raman_active": false, "kinetic_energy": "O 66%, Nb 19%"}, {"frequency_cm-1": 165, "symmetry": "Bu (⊥ b)", "relative_intensity": 4, "raman_active": false, "kinetic_energy": "O 79%", "motion": "turns PO₄ groups"}, {"frequency_cm-1": 165, "symmetry": "Bg", "relative_intensity": null, "raman_active": true, "kinetic_energy": "Nb 44%, O 31%"}, {"frequency_cm-1": 172, "symmetry": "Bg", "relative_intensity": null, "raman_active": true, "kinetic_energy": "O 51%, Ca 23%, Nb 15%"}, {"frequency_cm-1": 179, "symmetry": "Ag", "relative_intensity": null, "raman_active": true, "kinetic_energy": "O 78%, Nb 18%", "motion": "turns PO₄ groups"}, {"frequency_cm-1": 181, "symmetry": "Bu (⊥ b)", "relative_intensity": 6, "raman_active": false, "kinetic_energy": "O 61%, Ca 32%"}, {"frequency_cm-1": 187, "symmetry": "Au (∥ b)", "relative_intensity": 0, "raman_active": false, "kinetic_energy": "O 67%"}, {"frequency_cm-1": 198, "symmetry": "Bu (⊥ b)", "relative_intensity": 47, "raman_active": false, "kinetic_energy": "O 40%, Nb 33%, Ca 25%"}, {"frequency_cm-1": 200, "symmetry": "Ag", "relative_intensity": null, "raman_active": true, "kinetic_energy": "O 61%, Nb 35%"}, {"frequency_cm-1": 207, "symmetry": "Bg", "relative_intensity": null, "raman_active": true, "kinetic_energy": "Ca 60%, O 28%"}, {"frequency_cm-1": 209, "symmetry": "Au (∥ b)", "relative_intensity": 8, "raman_active": false, "kinetic_energy": "Ca 48%, O 41%"}, {"frequency_cm-1": 214, "symmetry": "Bu (⊥ b)", "relative_intensity": 25, "raman_active": false, "kinetic_energy": "O 73%, Nb 18%"}, {"frequency_cm-1": 224, "symmetry": "Bu (⊥ b)", "relative_intensity": 9, "raman_active": false, "kinetic_energy": "O 87%", "motion": "turns PO₄ groups"}, {"frequency_cm-1": 225, "symmetry": "Au (∥ b)", "relative_intensity": 2, "raman_active": false, "kinetic_energy": "O 66%, Nb 18%"}, {"frequency_cm-1": 225, "symmetry": "Bg", "relative_intensity": null, "raman_active": true, "kinetic_energy": "O 77%, Nb 17%"}, {"frequency_cm-1": 238, "symmetry": "Ag", "relative_intensity": null, "raman_active": true, "kinetic_energy": "O 45%, Ca 42%"}, {"frequency_cm-1": 241, "symmetry": "Bg", "relative_intensity": null, "raman_active": true, "kinetic_energy": "O 77%"}, {"frequency_cm-1": 247, "symmetry": "Bu (⊥ b)", "relative_intensity": 14, "raman_active": false, "kinetic_energy": "O 69%, Nb 16%"}, {"frequency_cm-1": 252, "symmetry": "Bg", "relative_intensity": null, "raman_active": true, "kinetic_energy": "O 48%, Nb 38%"}, {"frequency_cm-1": 253, "symmetry": "Au (∥ b)", "relative_intensity": 29, "raman_active": false, "kinetic_energy": "O 68%, Nb 29%"}, {"frequency_cm-1": 253, "symmetry": "Ag", "relative_intensity": null, "raman_active": true, "kinetic_energy": "O 59%, Ca 32%"}, {"frequency_cm-1": 260, "symmetry": "Au (∥ b)", "relative_intensity": 0, "raman_active": false, "kinetic_energy": "O 63%, Nb 29%"}, {"frequency_cm-1": 274, "symmetry": "Ag", "relative_intensity": null, "raman_active": true, "kinetic_energy": "O 82%", "motion": "shifts PO₄ groups"}, {"frequency_cm-1": 277, "symmetry": "Au (∥ b)", "relative_intensity": 0, "raman_active": false, "kinetic_energy": "O 84%", "motion": "turns PO₄ groups"}, {"frequency_cm-1": 280, "symmetry": "Bu (⊥ b)", "relative_intensity": 30, "raman_active": false, "kinetic_energy": "O 59%, Ca 27%"}, {"frequency_cm-1": 288, "symmetry": "Au (∥ b)", "relative_intensity": 6, "raman_active": false, "kinetic_energy": "O 83%"}, {"frequency_cm-1": 295, "symmetry": "Bg", "relative_intensity": null, "raman_active": true, "kinetic_energy": "O 55%, Ca 26%"}, {"frequency_cm-1": 305, "symmetry": "Ag", "relative_intensity": null, "raman_active": true, "kinetic_energy": "O 72%"}, {"frequency_cm-1": 307, "symmetry": "Bg", "relative_intensity": null, "raman_active": true, "kinetic_energy": "O 69%, Nb 24%"}, {"frequency_cm-1": 311, "symmetry": "Bu (⊥ b)", "relative_intensity": 5, "raman_active": false, "kinetic_energy": "O 79%"}, {"frequency_cm-1": 330, "symmetry": "Au (∥ b)", "relative_intensity": 0, "raman_active": false, "kinetic_energy": "O 66%, Nb 28%"}, {"frequency_cm-1": 332, "symmetry": "Bu (⊥ b)", "relative_intensity": 8, "raman_active": false, "kinetic_energy": "O 94%"}, {"frequency_cm-1": 334, "symmetry": "Ag", "relative_intensity": null, "raman_active": true, "kinetic_energy": "O 60%, Nb 34%"}, {"frequency_cm-1": 341, "symmetry": "Bg", "relative_intensity": null, "raman_active": true, "kinetic_energy": "O 83%"}, {"frequency_cm-1": 381, "symmetry": "Ag", "relative_intensity": null, "raman_active": true, "kinetic_energy": "O 47%, Nb 46%"}, {"frequency_cm-1": 382, "symmetry": "Au (∥ b)", "relative_intensity": 5, "raman_active": false, "kinetic_energy": "O 86%", "motion": "bends PO₄ groups"}, {"frequency_cm-1": 389, "symmetry": "Bu (⊥ b)", "relative_intensity": 24, "raman_active": false, "kinetic_energy": "Nb 60%, O 37%", "motion": "stretches Nb–O"}, {"frequency_cm-1": 393, "symmetry": "Bu (⊥ b)", "relative_intensity": 5, "raman_active": false, "kinetic_energy": "O 93%", "motion": "bends PO₄ groups"}, {"frequency_cm-1": 407, "symmetry": "Bg", "relative_intensity": null, "raman_active": true, "kinetic_energy": "O 88%", "motion": "bends PO₄ groups"}, {"frequency_cm-1": 414, "symmetry": "Ag", "relative_intensity": null, "raman_active": true, "kinetic_energy": "O 99%", "motion": "bends PO₄ groups"}, {"frequency_cm-1": 421, "symmetry": "Bu (⊥ b)", "relative_intensity": 2, "raman_active": false, "kinetic_energy": "O 96%", "motion": "bends PO₄ groups"}, {"frequency_cm-1": 422, "symmetry": "Au (∥ b)", "relative_intensity": 3, "raman_active": false, "kinetic_energy": "O 82%, Nb 16%"}, {"frequency_cm-1": 437, "symmetry": "Ag", "relative_intensity": null, "raman_active": true, "kinetic_energy": "O 98%", "motion": "bends PO₄ groups"}, {"frequency_cm-1": 447, "symmetry": "Bg", "relative_intensity": null, "raman_active": true, "kinetic_energy": "O 95%", "motion": "bends PO₄ groups"}, {"frequency_cm-1": 448, "symmetry": "Au (∥ b)", "relative_intensity": 0, "raman_active": false, "kinetic_energy": "O 78%, Nb 17%"}, {"frequency_cm-1": 449, "symmetry": "Bg", "relative_intensity": null, "raman_active": true, "kinetic_energy": "O 85%"}, {"frequency_cm-1": 466, "symmetry": "Ag", "relative_intensity": null, "raman_active": true, "kinetic_energy": "O 69%, Nb 29%"}, {"frequency_cm-1": 467, "symmetry": "Au (∥ b)", "relative_intensity": 2, "raman_active": false, "kinetic_energy": "O 75%, Nb 24%"}, {"frequency_cm-1": 535, "symmetry": "Bu (⊥ b)", "relative_intensity": 4, "raman_active": false, "kinetic_energy": "O 70%, P 28%", "motion": "bends PO₄ groups"}, {"frequency_cm-1": 543, "symmetry": "Au (∥ b)", "relative_intensity": 0, "raman_active": false, "kinetic_energy": "O 71%, P 27%", "motion": "bends PO₄ groups"}, {"frequency_cm-1": 546, "symmetry": "Bg", "relative_intensity": null, "raman_active": true, "kinetic_energy": "O 81%, P 16%", "motion": "bends PO₄ groups"}, {"frequency_cm-1": 548, "symmetry": "Ag", "relative_intensity": null, "raman_active": true, "kinetic_energy": "O 80%", "motion": "stretches Nb–O"}, {"frequency_cm-1": 562, "symmetry": "Ag", "relative_intensity": null, "raman_active": true, "kinetic_energy": "O 83%", "motion": "stretches Nb–O"}, {"frequency_cm-1": 562, "symmetry": "Bu (⊥ b)", "relative_intensity": 53, "raman_active": false, "kinetic_energy": "O 85%", "motion": "stretches Nb–O"}, {"frequency_cm-1": 564, "symmetry": "Bg", "relative_intensity": null, "raman_active": true, "kinetic_energy": "O 66%, P 29%", "motion": "bends PO₄ groups"}, {"frequency_cm-1": 568, "symmetry": "Bu (⊥ b)", "relative_intensity": 22, "raman_active": false, "kinetic_energy": "O 68%, P 29%", "motion": "bends PO₄ groups"}, {"frequency_cm-1": 581, "symmetry": "Au (∥ b)", "relative_intensity": 0, "raman_active": false, "kinetic_energy": "O 63%, P 33%", "motion": "bends PO₄ groups"}, {"frequency_cm-1": 590, "symmetry": "Bg", "relative_intensity": null, "raman_active": true, "kinetic_energy": "O 78%, P 20%", "motion": "bends PO₄ groups"}, {"frequency_cm-1": 597, "symmetry": "Ag", "relative_intensity": null, "raman_active": true, "kinetic_energy": "O 68%, P 26%", "motion": "bends PO₄ groups"}, {"frequency_cm-1": 619, "symmetry": "Bg", "relative_intensity": null, "raman_active": true, "kinetic_energy": "O 64%, P 33%", "motion": "bends PO₄ groups"}, {"frequency_cm-1": 620, "symmetry": "Au (∥ b)", "relative_intensity": 3, "raman_active": false, "kinetic_energy": "O 58%, P 38%", "motion": "bends PO₄ groups"}, {"frequency_cm-1": 628, "symmetry": "Ag", "relative_intensity": null, "raman_active": true, "kinetic_energy": "O 60%, P 34%", "motion": "bends PO₄ groups"}, {"frequency_cm-1": 633, "symmetry": "Bu (⊥ b)", "relative_intensity": 3, "raman_active": false, "kinetic_energy": "O 64%, P 33%", "motion": "bends PO₄ groups"}, {"frequency_cm-1": 671, "symmetry": "Bu (⊥ b)", "relative_intensity": 88, "raman_active": false, "kinetic_energy": "O 85%", "motion": "stretches Nb–O"}, {"frequency_cm-1": 783, "symmetry": "Au (∥ b)", "relative_intensity": 100, "raman_active": false, "kinetic_energy": "O 84%", "motion": "stretches Nb–O"}, {"frequency_cm-1": 895, "symmetry": "Bg", "relative_intensity": null, "raman_active": true, "kinetic_energy": "O 89%", "motion": "stretches Nb–O"}, {"frequency_cm-1": 939, "symmetry": "Bg", "relative_intensity": null, "raman_active": true, "kinetic_energy": "O 66%, P 33%", "motion": "stretches P–O antisymmetrically"}, {"frequency_cm-1": 945, "symmetry": "Ag", "relative_intensity": null, "raman_active": true, "kinetic_energy": "O 65%, P 34%", "motion": "stretches P–O antisymmetrically"}, {"frequency_cm-1": 971, "symmetry": "Au (∥ b)", "relative_intensity": 2, "raman_active": false, "kinetic_energy": "O 64%, P 36%", "motion": "stretches P–O antisymmetrically"}, {"frequency_cm-1": 973, "symmetry": "Bu (⊥ b)", "relative_intensity": 67, "raman_active": false, "kinetic_energy": "O 64%, P 36%", "motion": "stretches P–O antisymmetrically"}, {"frequency_cm-1": 977, "symmetry": "Bg", "relative_intensity": null, "raman_active": true, "kinetic_energy": "O 64%, P 36%", "motion": "stretches P–O antisymmetrically"}, {"frequency_cm-1": 980, "symmetry": "Ag", "relative_intensity": null, "raman_active": true, "kinetic_energy": "O 63%, P 36%", "motion": "stretches P–O antisymmetrically"}, {"frequency_cm-1": 1022, "symmetry": "Au (∥ b)", "relative_intensity": 6, "raman_active": false, "kinetic_energy": "O 96%", "motion": "stretches P–O"}, {"frequency_cm-1": 1030, "symmetry": "Bu (⊥ b)", "relative_intensity": 13, "raman_active": false, "kinetic_energy": "O 97%", "motion": "stretches P–O symmetrically"}, {"frequency_cm-1": 1051, "symmetry": "Ag", "relative_intensity": null, "raman_active": true, "kinetic_energy": "O 96%", "motion": "stretches P–O symmetrically"}, {"frequency_cm-1": 1052, "symmetry": "Bg", "relative_intensity": null, "raman_active": true, "kinetic_energy": "O 98%", "motion": "stretches P–O symmetrically"}, {"frequency_cm-1": 1085, "symmetry": "Au (∥ b)", "relative_intensity": 6, "raman_active": false, "kinetic_energy": "O 65%, P 35%", "motion": "stretches P–O antisymmetrically"}, {"frequency_cm-1": 1086, "symmetry": "Bu (⊥ b)", "relative_intensity": 57, "raman_active": false, "kinetic_energy": "O 63%, P 37%", "motion": "stretches P–O antisymmetrically"}, {"frequency_cm-1": 1114, "symmetry": "Bu (⊥ b)", "relative_intensity": 6, "raman_active": false, "kinetic_energy": "O 67%, P 32%", "motion": "stretches P–O antisymmetrically"}, {"frequency_cm-1": 1116, "symmetry": "Au (∥ b)", "relative_intensity": 21, "raman_active": false, "kinetic_energy": "O 72%, P 27%", "motion": "stretches P–O antisymmetrically"}, {"frequency_cm-1": 1117, "symmetry": "Bg", "relative_intensity": null, "raman_active": true, "kinetic_energy": "O 63%, P 36%", "motion": "stretches P–O antisymmetrically"}, {"frequency_cm-1": 1179, "symmetry": "Ag", "relative_intensity": null, "raman_active": true, "kinetic_energy": "O 59%, P 41%", "motion": "stretches P–O antisymmetrically"}]}, "structure": {"cell": {"a": 14.952, "b": 10.811, "c": 5.231, "beta": 93.72}, "sites": [["Ca", "4e", 0, 0.106, 0.25], ["Nb", "8f", 0.1246, 0.3804, 0.2377], ["P", "8f", 0.1476, 0.1671, 0.7452], ["O", "4e", 0, 0.3327, 0.25], ["O", "8f", 0.0842, 0.0689, 0.6342], ["O", "8f", 0.1117, 0.4751, 0.9267], ["O", "8f", 0.1191, 0.2141, 0.006], ["O", "8f", 0.1495, 0.2752, 0.5526], ["O", "8f", 0.2439, 0.1155, 0.7862]], "relaxed_in": "r²SCAN", "starting_structure": "a calculated one from the Materials Project"}, "ground_state": {"method": "r²SCAN", "program": "dft", "energy_above_hull_meV_per_atom": 0, "magnetic_order": "none"}, "notes_on_the_results": {"notes": ["The second strongest line, at 671 cm⁻¹, is 88% as strong as the strongest, so a small error could make them change places.", "The Born charges, as means over directions and each element's atoms, are 2.67 for Ca, 7.40 for Nb, 4.70 for P and −2.44 for O. A line's dipole needn't follow from the mean Born charges, since their principal values run from 3.81 to 5.71 for P and from −6.73 to −0.93 for O."]}, "run_times": {"this_property": ["r²SCAN DFPT Γ-point phonons, permittivity and Born charges with their ground state (32 atoms, 30 k-points, further k-points of its own for the field's response): 2.5 min on 16 vCPUs (AMD EPYC)."]}}